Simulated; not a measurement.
{"formula": "C18H20Cl6N2Si2", "space_group": "P-1", "property": "orbital make-up of the electronic states", "method": {"name": "r²SCAN+rVV10, with Löwdin's projections of the states", "program": "our DFT code", "known_error": "In our tests on 61 crystals, our DFT code and VASP agreed within 0.05 eV on a centre and 1 point on a share nine times in ten, but another choice of orbitals often changes a share by 10 to 60% of itself, and typically moves a centre by 0.1 eV, or by 0.3 for an early metal's d and 0.7 for a metal's p."}, "notes": ["Our DFT code projects the states on free atoms' orbitals, made orthogonal by Löwdin's method, and our own script averages over energy, so counts and shares are approximate.", "A shell's centre is the mean energy of the middle 80% of its filled states, over all its element's atoms, and its marks are the means around their 10% and 90% points. Its count includes its share of the bonds, so a formally empty shell has one too.", "Energies are from the valence-band top, and states are counted down to −12 eV. A shell may have gaps between its marks, so its centre is a mean and needn't be a level. Weight in a distant band can pull a mark far out, and the centre too.", "The shares of the highest filled and the lowest empty state are means over any states that are degenerate with them. Those within 0.3 eV can differ, since a flatter band nearby can outweigh that state.", "The rest of the states lies in shells that aren't named, such as most elements' outer s, or in no orbital, as between the atoms.", "The remaining notes are on the crystal's structure and ground state.", "In a crystal of molecules, the gap in r²SCAN+rVV10 was typically 35 to 45% narrower than by G₀W₀ in our tests."], "caution": "Some of these results are doubtful; see the notes after them.", "structure": {"cell": {"a": 7.775, "b": 8.193, "c": 10.504, "alpha": 75.67, "beta": 79.47, "gamma": 62.57}, "sites": [["N", "2i", 0.1335, 0.3718, 0.1516], ["H", "2i", 0.0023, 0.3581, 0.6336], ["H", "2i", 0.0507, 0.923, 0.1906], ["H", "2i", 0.0719, 0.2999, 0.7958], ["H", "2i", 0.082, 0.1039, 0.0703], ["H", "2i", 0.1569, 0.9996, 0.6172], ["H", "2i", 0.2082, 0.4787, 0.9561], ["H", "2i", 0.249, 0.972, 0.1908], ["H", "2i", 0.2504, 0.2365, 0.6629], ["H", "2i", 0.3315, 0.4742, 0.5038], ["H", "2i", 0.3461, 0.7776, 0.4655], ["Si", "2i", 0.3584, 0.3021, 0.1994], ["C", "2i", 0.0126, 0.6588, 0.7532], ["C", "2i", 0.0264, 0.8274, 0.7372], ["C", "2i", 0.0883, 0.465, 0.0217], ["C", "2i", 0.0946, 0.0356, 0.1739], ["C", "2i", 0.1115, 0.3457, 0.6928], ["C", "2i", 0.1251, 0.5273, 0.6726], ["C", "2i", 0.1489, 0.8673, 0.6331], ["C", "2i", 0.246, 0.5726, 0.5692], ["C", "2i", 0.2551, 0.7425, 0.5481], ["Cl", "2i", 0.365, 0.1637, 0.3887], ["Cl", "2i", 0.42, 0.5222, 0.1864], ["Cl", "2i", 0.4271, 0.8737, 0.9125]], "relaxed_in": "r²SCAN+rVV10", "starting_structure": "a measured one from the Crystallography Open Database"}, "values": {"filled_shells": {"N 2p": {"electrons_per_atom": 3.8, "centre_eV": -5.87, "lower_mark_eV": -10.5, "upper_mark_eV": -1.1}, "H 1s": {"electrons_per_atom": 0.7, "centre_eV": -5.71, "lower_mark_eV": -9.3, "upper_mark_eV": -3.6}, "Si 3p": {"electrons_per_atom": 1.2, "centre_eV": -6.26, "lower_mark_eV": -7.9, "upper_mark_eV": -4.0}, "C 2p": {"electrons_per_atom": 2.8, "centre_eV": -5.19, "lower_mark_eV": -9.1, "upper_mark_eV": -1.5}, "Cl 3p": {"electrons_per_atom": 5.3, "centre_eV": -4.43, "lower_mark_eV": -6.8, "upper_mark_eV": -3.3}}, "shares_within_0.3_eV_of_the_valence_band_top_percent": {"C 2p": 45, "N 2p": 42, "Cl 3p": 4, "Si 3p": 4, "H 1s": 1, "the rest": 4}, "shares_within_0.3_eV_of_the_conduction_band_bottom_percent": {"C 2p": 70, "Cl 3p": 6, "H 1s": 4, "Si 3p": 3, "the rest": 17}, "shares_of_the_highest_filled_state_percent": {"C 2p": 45, "N 2p": 43, "Cl 3p": 4, "Si 3p": 3, "H 1s": 1, "the rest": 4}, "shares_of_the_lowest_empty_state_percent": {"C 2p": 73, "Cl 3p": 5, "H 1s": 4, "Si 3p": 2, "the rest": 16}}, "ground_state": {"method": "r²SCAN+rVV10", "program": "our DFT code", "energy_above_hull_meV_per_atom": 148, "magnetic_order": "none"}, "notes_on_the_results": {"notes": ["What a shell has below the lowest energy that is counted, as in the 2s bands of N, O and F, is left out, so its count can be short. That limit may run through a band here, so the marks and centres of N 2p may depend on it.", "The remaining notes are on the crystal's structure and ground state.", "Its volume ends 8% smaller than in the measured structure from which it began. The calculation leaves out thermal and zero-point expansion."]}, "run_times": {"this_property": ["Our DFT code, r²SCAN+rVV10 single point with density of states (48 atoms, 48 k-points, 384-point k-mesh for the density of states): 81 s on 16 vCPUs (AMD EPYC)."]}}